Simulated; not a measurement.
{"material": "amorphous Be₀.₇Zr₀.₃O₁.₃ on GaN", "family": "amorphous insulators on GaN and silicon carbide", "design": {"channel": "GaN", "host": "Be", "guest": "Zr", "share": 0.3, "nitrogen": 0}, "what": "band alignment of amorphous Be₀.₇Zr₀.₃O₁.₃ on GaN(0001)", "method": "The line-up is the mean of 10 stacks in r²SCAN, and the insulator's edges are the median of 6 vibrating cells in dielectric-dependent PBE0. All were quenched with the learned potential PET-MAD. The channel's edges are HSE06's, with spin–orbit coupling. The code is our DFT code, but for the channel's lattice and spin–orbit shift and the permittivity, which are VASP's. The interfaces are abrupt, with no interlayer. A stack has a gap if r²SCAN gives it over 0.3 eV at its one k-point. The others are averaged in, and the barriers are unsound if they are the majority. The optical permittivity is from r²SCAN in VASP.", "check_against_measurements": {"summary": "Barriers for holes were compared with 18 photoemission values from three groups, mostly of simple oxides on GaN. A change of insulator within one group's values was 0.63 eV off, against 1.03 eV for predicting no change, but among the metal oxides alone it was hardly better than predicting no change. Barriers for electrons failed the same check (1.6 eV off, no better than no change), and oxynitrides, the interface's own dipole and the other properties are unchecked.", "properties": {"barrier for holes": {"bar": "missed, with an error in a change of 0.63 eV, where 0.5 was allowed and predicting no change gives 1.03", "least_change_taken_as_resolved": "0.65 eV"}}, "failed": {"barrier for electrons": "an error in a change of 1.63 eV, against a bar of 0.50 and 1.60 for predicting no change"}}, "known_limit": "Against 12 measured cases on GaN and SiC, ten of this method's conduction edges were within about 0.8 eV, as often high as low. MgO's was about 3 eV too low, and that of an oxide of Al and Ti 1.5 eV too high. So a change in the barrier for electrons between insulators was no better than predicting none.", "caveats": ["By our own rule, a cell is partly crystallised if its cations' strongest Bragg peak is over half a perfect crystal's. Glassy ones have 0.15 to 0.4 of it, and some lie between.", "The hybrid's gaps of these glasses can miss those of real films by about 2 eV either way. Silica's is 9.9 eV against a measured 8.9 (Afanas'ev and Stesmans, 2000), and MgO's barriers on GaN are 2.3 eV for holes and 0.1 for electrons, against a measured 1.2 and 2.8 (Supardan and colleagues, 2019)."], "percent_of_stacks_with_a_gap": 100.0, "channel_gap_ev": 3.154, "values": {"electron_barrier_ev": 1.909, "hole_barrier_ev": 1.488, "insulator_gap_ev": 6.551, "density_g_cm3": 3.835, "optical_permittivity": 3.522}, "standard_errors_of_sampling": {"electron_barrier_ev": 0.176, "hole_barrier_ev": 0.082, "insulator_gap_ev": 0.132, "density_g_cm3": 0.03, "optical_permittivity": 0.029}, "partly_crystallised_but_counted_with_the_rest": {"stacks": "0 of 10", "cells_of_the_glass": "0 of 6"}, "definitions": "The barrier for holes is the channel's valence edge less the insulator's, and that for electrons is the insulator's conduction edge less the channel's. By our own rule, the glass's valence edge passes over one filled level for every 20 anions, which in oxides usually puts it 0.2 to 0.7 eV under the highest, and with nitrogen can put it further. Its conduction edge passes over up to as many empty levels that are spread over fewer than ten atoms.", "run_times": ["r²SCAN and HSE06 on the channel's crystal in our DFT code (4 atoms): 11 s on 16 vCPUs (Intel Xeon).", "melt, quench and vibrations of the glass with PET-MAD, 6 runs (124 atoms): 2,640 to 2,899 s each on 4 vCPUs (AMD EPYC).", "r²SCAN relaxation of the glass in our DFT code, 6 runs (124 atoms): 126 to 358 s each on 16 vCPUs (AMD EPYC, Intel Xeon).", "levels of the glass in our DFT code, once with HSE06 and twice with dielectric-dependent PBE0, 6 runs (124 atoms): 159 to 272 s each on 16 vCPUs (AMD EPYC, Intel Xeon).", "melt and quench of the insulator on the channel with PET-MAD, 10 runs (308 atoms): 1,597 to 2,443 s each on 16 vCPUs (AMD EPYC).", "r²SCAN relaxation of the stack in our DFT code, 10 runs (398 atoms): 273 to 1,484 s each on 16 vCPUs (AMD EPYC, Intel Xeon)."]}